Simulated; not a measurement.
{"formula": "Cs2NaAu3(CN)6", "space_group": "P6_3/mmc", "property": "infrared spectrum", "method": {"name": "r²SCAN, from the harmonic vibrations at Γ and the Born charges", "program": "dft", "known_error": "In our tests of r²SCAN on 200 measured infrared and Raman lines of 41 crystals, half of the frequencies were within 1.6% and nine in ten within 7%, soft ones worst, but no intensity was compared with a measurement."}, "notes": ["By symmetry, the optical modes are 6A1g + 8E1g + 9E2g, seen in Raman spectra alone; 6A2u + 9E1u, seen in infrared spectra alone; and 2A1u + 3A2g + 6B1g + 3B1u + 2B2g + 7B2u + 9E2u, seen in neither.", "Only a few kinds of bond are examined in naming a mode's motion, so it may also stretch others.", "The lines are at their harmonic, transverse frequencies. Stability away from Γ wasn't calculated. Intensities are areas, averaged over directions and for a mole of the formula as it's written. A relative one has the largest as 100, and is null where symmetry forbids the line. Brackets give the direction of the field that is absorbed. Only the main shares of the kinetic energy are given.", "The values leave out spin–orbit coupling.", "The remaining notes are on the crystal's structure and ground state.", "The gap in r²SCAN is typically 20 to 30% too narrow, by our tests.", "With spin–orbit coupling a gap in r²SCAN is usually too narrow, so it needn't be nearer the real one than the gap without."], "caution": "Some of these results are doubtful; see the notes after them.", "values": {"infrared_active_lines": 15, "strongest_line_cm-1": 2198, "its_intensity_km_per_mol": 1030, "total_intensity_km_per_mol": 1814, "highest_polar_longitudinal_frequency_cm-1": 2215, "lines": [{"frequency_cm-1": 11, "symmetry": "E2u", "relative_intensity": null, "raman_active": false, "kinetic_energy": "Cs 62%, N 24%"}, {"frequency_cm-1": 26, "symmetry": "E2g", "relative_intensity": null, "raman_active": true, "kinetic_energy": "Au 92%"}, {"frequency_cm-1": 26, "symmetry": "A2g", "relative_intensity": null, "raman_active": false, "kinetic_energy": "Au 85%"}, {"frequency_cm-1": 29, "symmetry": "B1u", "relative_intensity": null, "raman_active": false, "kinetic_energy": "Au 91%"}, {"frequency_cm-1": 33, "symmetry": "E1u (⊥ c)", "relative_intensity": 0, "raman_active": false, "kinetic_energy": "Au 89%"}, {"frequency_cm-1": 34, "symmetry": "E2g", "relative_intensity": null, "raman_active": true, "kinetic_energy": "Au 92%"}, {"frequency_cm-1": 40, "symmetry": "E1g", "relative_intensity": null, "raman_active": true, "kinetic_energy": "Au 67%"}, {"frequency_cm-1": 42, "symmetry": "B2u", "relative_intensity": null, "raman_active": false, "kinetic_energy": "Au 97%"}, {"frequency_cm-1": 42, "symmetry": "A1g", "relative_intensity": null, "raman_active": true, "kinetic_energy": "Au 97%"}, {"frequency_cm-1": 43, "symmetry": "E1u (⊥ c)", "relative_intensity": 1, "raman_active": false, "kinetic_energy": "Cs 54%, Au 41%"}, {"frequency_cm-1": 44, "symmetry": "B2g", "relative_intensity": null, "raman_active": false, "kinetic_energy": "N 76%, C 24%", "motion": "shifts CN groups"}, {"frequency_cm-1": 45, "symmetry": "B1g", "relative_intensity": null, "raman_active": false, "kinetic_energy": "Cs 69%, Au 25%"}, {"frequency_cm-1": 45, "symmetry": "E2u", "relative_intensity": null, "raman_active": false, "kinetic_energy": "Au 77%"}, {"frequency_cm-1": 50, "symmetry": "A1g", "relative_intensity": null, "raman_active": true, "kinetic_energy": "Cs 100%"}, {"frequency_cm-1": 54, "symmetry": "E1g", "relative_intensity": null, "raman_active": true, "kinetic_energy": "Cs 88%"}, {"frequency_cm-1": 55, "symmetry": "E2g", "relative_intensity": null, "raman_active": true, "kinetic_energy": "Cs 94%"}, {"frequency_cm-1": 56, "symmetry": "A2u (∥ c)", "relative_intensity": 3, "raman_active": false, "kinetic_energy": "Cs 73%, Au 19%"}, {"frequency_cm-1": 57, "symmetry": "B2u", "relative_intensity": null, "raman_active": false, "kinetic_energy": "Cs 97%"}, {"frequency_cm-1": 60, "symmetry": "B1g", "relative_intensity": null, "raman_active": false, "kinetic_energy": "Au 57%, Cs 31%"}, {"frequency_cm-1": 75, "symmetry": "E2u", "relative_intensity": null, "raman_active": false, "kinetic_energy": "N 42%, Cs 36%"}, {"frequency_cm-1": 82, "symmetry": "A1u", "relative_intensity": null, "raman_active": false, "kinetic_energy": "N 73%, C 27%", "motion": "shifts CN groups"}, {"frequency_cm-1": 84, "symmetry": "A2g", "relative_intensity": null, "raman_active": false, "kinetic_energy": "N 82%", "motion": "shifts CN groups"}, {"frequency_cm-1": 95, "symmetry": "E1u (⊥ c)", "relative_intensity": 20, "raman_active": false, "kinetic_energy": "N 63%", "motion": "shifts CN groups"}, {"frequency_cm-1": 105, "symmetry": "E1g", "relative_intensity": null, "raman_active": true, "kinetic_energy": "N 67%, C 27%", "motion": "shifts CN groups"}, {"frequency_cm-1": 113, "symmetry": "B1u", "relative_intensity": null, "raman_active": false, "kinetic_energy": "N 86%", "motion": "shifts CN groups"}, {"frequency_cm-1": 130, "symmetry": "E2g", "relative_intensity": null, "raman_active": true, "kinetic_energy": "N 86%", "motion": "shifts CN groups"}, {"frequency_cm-1": 140, "symmetry": "E2u", "relative_intensity": null, "raman_active": false, "kinetic_energy": "N 63%, C 23%", "motion": "shifts CN groups"}, {"frequency_cm-1": 150, "symmetry": "E1g", "relative_intensity": null, "raman_active": true, "kinetic_energy": "N 72%, C 27%", "motion": "shifts CN groups"}, {"frequency_cm-1": 151, "symmetry": "A2u (∥ c)", "relative_intensity": 9, "raman_active": false, "kinetic_energy": "Na 46%, N 37%"}, {"frequency_cm-1": 156, "symmetry": "E1u (⊥ c)", "relative_intensity": 4, "raman_active": false, "kinetic_energy": "N 73%, Na 17%", "motion": "shifts CN groups"}, {"frequency_cm-1": 165, "symmetry": "B2u", "relative_intensity": null, "raman_active": false, "kinetic_energy": "Na 52%, N 40%"}, {"frequency_cm-1": 167, "symmetry": "E2g", "relative_intensity": null, "raman_active": true, "kinetic_energy": "N 88%", "motion": "shifts CN groups"}, {"frequency_cm-1": 204, "symmetry": "B1g", "relative_intensity": null, "raman_active": false, "kinetic_energy": "N 67%, C 32%", "motion": "shifts CN groups"}, {"frequency_cm-1": 206, "symmetry": "E2u", "relative_intensity": null, "raman_active": false, "kinetic_energy": "Na 71%"}, {"frequency_cm-1": 212, "symmetry": "E1u (⊥ c)", "relative_intensity": 23, "raman_active": false, "kinetic_energy": "Na 65%, N 30%"}, {"frequency_cm-1": 220, "symmetry": "A1g", "relative_intensity": null, "raman_active": true, "kinetic_energy": "N 87%", "motion": "shifts CN groups"}, {"frequency_cm-1": 228, "symmetry": "A2u (∥ c)", "relative_intensity": 5, "raman_active": false, "kinetic_energy": "Na 47%, N 32%, C 19%"}, {"frequency_cm-1": 238, "symmetry": "B2u", "relative_intensity": null, "raman_active": false, "kinetic_energy": "N 48%, Na 45%"}, {"frequency_cm-1": 308, "symmetry": "B2g", "relative_intensity": null, "raman_active": false, "kinetic_energy": "C 76%, N 24%", "motion": "turns CN groups"}, {"frequency_cm-1": 313, "symmetry": "A1u", "relative_intensity": null, "raman_active": false, "kinetic_energy": "C 73%, N 27%", "motion": "turns CN groups"}, {"frequency_cm-1": 315, "symmetry": "E2u", "relative_intensity": null, "raman_active": false, "kinetic_energy": "C 72%, N 27%", "motion": "turns CN groups"}, {"frequency_cm-1": 316, "symmetry": "E1g", "relative_intensity": null, "raman_active": true, "kinetic_energy": "C 71%, N 29%", "motion": "turns CN groups"}, {"frequency_cm-1": 325, "symmetry": "E1g", "relative_intensity": null, "raman_active": true, "kinetic_energy": "C 73%, N 27%", "motion": "turns CN groups"}, {"frequency_cm-1": 325, "symmetry": "E2u", "relative_intensity": null, "raman_active": false, "kinetic_energy": "C 71%, N 29%", "motion": "turns CN groups"}, {"frequency_cm-1": 338, "symmetry": "A2u (∥ c)", "relative_intensity": 0, "raman_active": false, "kinetic_energy": "C 70%, N 30%", "motion": "turns CN groups"}, {"frequency_cm-1": 340, "symmetry": "B1g", "relative_intensity": null, "raman_active": false, "kinetic_energy": "C 68%, N 32%", "motion": "turns CN groups"}, {"frequency_cm-1": 425, "symmetry": "E1g", "relative_intensity": null, "raman_active": true, "kinetic_energy": "N 46%, C 35%, Au 19%", "motion": "shifts CN groups"}, {"frequency_cm-1": 429, "symmetry": "E2u", "relative_intensity": null, "raman_active": false, "kinetic_energy": "N 46%, C 35%, Au 18%", "motion": "shifts CN groups"}, {"frequency_cm-1": 433, "symmetry": "A2u (∥ c)", "relative_intensity": 10, "raman_active": false, "kinetic_energy": "N 46%, C 35%, Au 18%", "motion": "shifts CN groups"}, {"frequency_cm-1": 434, "symmetry": "E2g", "relative_intensity": null, "raman_active": true, "kinetic_energy": "C 80%, N 16%", "motion": "turns CN groups"}, {"frequency_cm-1": 434, "symmetry": "E1u (⊥ c)", "relative_intensity": 1, "raman_active": false, "kinetic_energy": "C 81%, N 16%", "motion": "turns CN groups"}, {"frequency_cm-1": 436, "symmetry": "B1g", "relative_intensity": null, "raman_active": false, "kinetic_energy": "N 47%, C 36%, Au 17%", "motion": "shifts CN groups"}, {"frequency_cm-1": 437, "symmetry": "A2g", "relative_intensity": null, "raman_active": false, "kinetic_energy": "C 85%", "motion": "turns CN groups"}, {"frequency_cm-1": 438, "symmetry": "B1u", "relative_intensity": null, "raman_active": false, "kinetic_energy": "C 84%", "motion": "turns CN groups"}, {"frequency_cm-1": 449, "symmetry": "E1u (⊥ c)", "relative_intensity": 0, "raman_active": false, "kinetic_energy": "C 83%", "motion": "turns CN groups"}, {"frequency_cm-1": 450, "symmetry": "E2g", "relative_intensity": null, "raman_active": true, "kinetic_energy": "C 85%", "motion": "turns CN groups"}, {"frequency_cm-1": 453, "symmetry": "A1g", "relative_intensity": null, "raman_active": true, "kinetic_energy": "C 75%, N 23%", "motion": "turns CN groups"}, {"frequency_cm-1": 454, "symmetry": "B2u", "relative_intensity": null, "raman_active": false, "kinetic_energy": "C 80%, N 18%", "motion": "turns CN groups"}, {"frequency_cm-1": 463, "symmetry": "E2g", "relative_intensity": null, "raman_active": true, "kinetic_energy": "N 54%, C 46%", "motion": "shifts CN groups"}, {"frequency_cm-1": 467, "symmetry": "E1u (⊥ c)", "relative_intensity": 0, "raman_active": false, "kinetic_energy": "N 52%, C 47%", "motion": "shifts CN groups"}, {"frequency_cm-1": 473, "symmetry": "B2u", "relative_intensity": null, "raman_active": false, "kinetic_energy": "N 51%, C 47%", "motion": "shifts CN groups"}, {"frequency_cm-1": 473, "symmetry": "A1g", "relative_intensity": null, "raman_active": true, "kinetic_energy": "C 52%, N 48%", "motion": "shifts CN groups"}, {"frequency_cm-1": 2191, "symmetry": "E1g", "relative_intensity": null, "raman_active": true, "kinetic_energy": "C 56%, N 44%", "motion": "stretches C–N"}, {"frequency_cm-1": 2191, "symmetry": "E2u", "relative_intensity": null, "raman_active": false, "kinetic_energy": "C 56%, N 44%", "motion": "stretches C–N"}, {"frequency_cm-1": 2198, "symmetry": "A2u (∥ c)", "relative_intensity": 100, "raman_active": false, "kinetic_energy": "C 56%, N 44%", "motion": "stretches C–N"}, {"frequency_cm-1": 2207, "symmetry": "B1g", "relative_intensity": null, "raman_active": false, "kinetic_energy": "C 56%, N 44%", "motion": "stretches C–N"}, {"frequency_cm-1": 2215, "symmetry": "E2g", "relative_intensity": null, "raman_active": true, "kinetic_energy": "C 58%, N 42%", "motion": "stretches C–N"}, {"frequency_cm-1": 2215, "symmetry": "E1u (⊥ c)", "relative_intensity": 0, "raman_active": false, "kinetic_energy": "C 58%, N 42%", "motion": "stretches C–N"}, {"frequency_cm-1": 2224, "symmetry": "A1g", "relative_intensity": null, "raman_active": true, "kinetic_energy": "C 58%, N 42%", "motion": "stretches C–N"}, {"frequency_cm-1": 2225, "symmetry": "B2u", "relative_intensity": null, "raman_active": false, "kinetic_energy": "C 58%, N 42%", "motion": "stretches C–N"}]}, "structure": {"cell": {"a": 6.981, "c": 18.354}, "sites": [["Cs", "4f", "1/3", "2/3", 0.0594], ["Na", "2a", 0, 0, 0], ["Au", "6h", 0.8288, 0.6576, 0.25], ["C", "12k", 0.1685, 0.337, 0.6424], ["N", "12k", 0.1644, 0.3288, 0.5792]], "relaxed_in": "r²SCAN", "starting_structure": "a calculated one from the Materials Project"}, "ground_state": {"method": "r²SCAN", "program": "dft", "energy_above_hull_meV_per_atom": 104, "magnetic_order": "none"}, "notes_on_the_results": {"notes": ["The Born charges, as means over directions and each element's atoms, are 1.39 for Cs, 1.30 for Na, 0.20 for Au, 0.06 for C and −0.84 for N. A line's dipole needn't follow from the mean Born charges, since their principal values run from 1.08 to 1.73 for Na, from −0.34 to 0.74 for Au, from −0.35 to 0.79 for C and from −1.41 to −0.53 for N.", "The lowest vibration at Γ, at 11 cm⁻¹, is too near zero to tell whether the crystal would distort.", "The remaining notes are on the crystal's structure and ground state.", "The ground state's band edges weren't searched for again with spin–orbit coupling, so its gap with that may be too wide."]}, "run_times": {"this_property": ["r²SCAN DFPT Γ-point phonons, permittivity and Born charges with their ground state (36 atoms, 32 k-points, further k-points of its own for the field's response): 3.2 min on 16 vCPUs (AMD EPYC)."]}}